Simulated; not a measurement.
{"series": "Permittivity and gap: anatase TiO₂ with n times 1 Gd for Ti and 1 F for O, in the lowest arrangement found, stress-free", "what_changes": "the share", "about": "These values are gathered from the members' own records, and the series may have further members that aren't given here. A pair of members is compared in the methods that have both. The methods disagree on it if two put it in opposite orders, each by more than any stated margin, and it's otherwise too close to tell if one is within that margin. Signs are counted likewise. A percentage is null where the mean size is within the margin. Agreement between methods doesn't show that they're right.", "quantities": [{"quantity": "1000 over the mean static permittivity", "methods_and_checks": [{"for": ["n = 0"], "about": "DFT in VASP at 0 K, in small ordered cells, from structures that the learned potential PET-MAD proposed. Each functional has its own relaxations. A ferroelectric cell's permittivity is that of one frozen domain. So a dopant or strain that makes it more polar can lower it here, and yet raise it at room temperature, by bringing the Curie point nearer. No such permittivity has a check against measurements. Of the checks against measurements that bear on such cells, r²SCAN+rVV10 passed 1 and missed 2, as the members' records say."}, {"for": ["n = 1 in 16 formula units, Ti₁₅GdO₃₁F", "n = 1 in 8 formula units, Ti₇GdO₁₅F"], "about": "DFT in VASP at 0 K, in small ordered cells, from structures that the learned potential PET-MAD proposed. Each functional has its own relaxations. A ferroelectric cell's permittivity is that of one frozen domain. So a dopant or strain that makes it more polar can lower it here, and yet raise it at room temperature, by bringing the Curie point nearer. No such permittivity has a check against measurements. Of the checks against measurements that bear on such cells, r²SCAN+rVV10 passed 1 and missed 3, as the members' records say. It missed the check of changes with doping and alloying. A doped cell is one arrangement in one shape of cell, either of which can decide the sign of a change."}], "members": [{"member": "n = 0", "r²SCAN+rVV10": 21.0, "PBEsol": 19.3, "LDA": 22.4}, {"member": "n = 1 in 16 formula units, Ti₁₅GdO₃₁F", "note": "By formal charges, its ions' shifts give a polarisation in µC/cm² of 2.2 in r²SCAN+rVV10, 2.3 in PBEsol and 2.6 in the LDA. Its own record lists a doubt.", "r²SCAN+rVV10": 21.3, "PBEsol": 19.5, "LDA": 16.2}, {"member": "n = 1 in 8 formula units, Ti₇GdO₁₅F", "note": "By formal charges, its ions' shifts give a polarisation in µC/cm² of 5.6 in r²SCAN+rVV10, 5.6 in PBEsol and 6.2 in the LDA. Its own record lists a doubt.", "r²SCAN+rVV10": 12.6, "PBEsol": 8.2, "LDA": 21.3}], "agreement": {"margin": 0.4, "all methods": {"on_each_member's_sign": {"agree": 3, "disagree": 0}, "on_each_pair's_order": {"agree": 1, "disagree": 1, "too_close_to_tell": 1}}, "PBEsol against r²SCAN+rVV10": {"on_each_member's_sign": {"agree": 3, "disagree": 0}, "on_each_pair's_order": {"agree": 2, "disagree": 0, "too_close_to_tell": 1}, "mean_difference": -2.63, "mean_absolute_difference_as_percent_of_the_mean_size": 14.4, "mean_absolute_difference_in_changes_between_members_as_percent_of_their_mean_size": 31.0}, "LDA against r²SCAN+rVV10": {"on_each_member's_sign": {"agree": 3, "disagree": 0}, "on_each_pair's_order": {"agree": 1, "disagree": 1, "too_close_to_tell": 1}, "mean_difference": 1.67, "mean_absolute_difference_as_percent_of_the_mean_size": 27.7, "mean_absolute_difference_in_changes_between_members_as_percent_of_their_mean_size": 158.6}}}, {"quantity": "the permittivity between fields of ±1 MV/cm along the most polarisable axis", "methods_and_checks": [{"for": ["n = 0"], "about": "DFT in VASP at 0 K, in small ordered cells, from structures that the learned potential PET-MAD proposed. Each functional has its own relaxations. Of the checks against measurements that bear on such cells, r²SCAN+rVV10 passed none and missed 1, as the members' records say."}, {"for": ["n = 1 in 16 formula units, Ti₁₅GdO₃₁F", "n = 1 in 8 formula units, Ti₇GdO₁₅F"], "about": "DFT in VASP at 0 K, in small ordered cells, from structures that the learned potential PET-MAD proposed. Each functional has its own relaxations. Of the checks against measurements that bear on such cells, r²SCAN+rVV10 passed none and missed 1, as the members' records say. A doped cell is one arrangement in one shape of cell, either of which can decide the sign of a change."}], "members": [{"member": "n = 0", "r²SCAN+rVV10": 57.3, "PBEsol": 62.6, "LDA": 53.1}, {"member": "n = 1 in 16 formula units, Ti₁₅GdO₃₁F", "note": "The field switches it in r²SCAN+rVV10. Its own record lists a doubt.", "r²SCAN+rVV10": 92.8, "PBEsol": 68.1, "LDA": 75.6}, {"member": "n = 1 in 8 formula units, Ti₇GdO₁₅F", "note": "Its own record lists a doubt.", "r²SCAN+rVV10": 107.0, "PBEsol": 117.0, "LDA": 75.1}], "agreement": {"margin": 2.3, "all methods": {"on_each_member's_sign": {"agree": 3, "disagree": 0}, "on_each_pair's_order": {"agree": 2, "disagree": 0, "too_close_to_tell": 1}}, "PBEsol against r²SCAN+rVV10": {"on_each_member's_sign": {"agree": 3, "disagree": 0}, "on_each_pair's_order": {"agree": 3, "disagree": 0}, "mean_difference": -3.13, "mean_absolute_difference_as_percent_of_the_mean_size": 15.6, "mean_absolute_difference_in_changes_between_members_as_percent_of_their_mean_size": 69.8}, "LDA against r²SCAN+rVV10": {"on_each_member's_sign": {"agree": 3, "disagree": 0}, "on_each_pair's_order": {"agree": 2, "disagree": 0, "too_close_to_tell": 1}, "mean_difference": -17.8, "mean_absolute_difference_as_percent_of_the_mean_size": 20.7, "mean_absolute_difference_in_changes_between_members_as_percent_of_their_mean_size": 55.7}}}, {"quantity": "the gap, in eV", "methods_and_checks": [{"for": ["n = 0"], "about": "DFT in VASP at 0 K, in small ordered cells, from structures that the learned potential PET-MAD proposed. Each functional has its own relaxations, but for the hybrids and any G₀W₀, which are on the r²SCAN+rVV10 structures. Of the checks against measurements that bear on such cells, HSE06 passed 1 and missed none, as the members' records say."}, {"for": ["n = 1 in 16 formula units, Ti₁₅GdO₃₁F", "n = 1 in 8 formula units, Ti₇GdO₁₅F"], "about": "DFT in VASP at 0 K, in small ordered cells, from structures that the learned potential PET-MAD proposed. Each functional has its own relaxations, but for the hybrids and any G₀W₀, which are on the r²SCAN+rVV10 structures. Of the checks against measurements that bear on such cells, HSE06 passed 1 and missed none, as the members' records say. A doped cell is one arrangement in one shape of cell, either of which can decide the sign of a change."}], "members": [{"member": "n = 0", "r²SCAN+rVV10": 2.55, "PBEsol": 2.14, "LDA": 2.11, "HSE06": 3.69, "dielectric-dependent hybrid": 3.5, "G₀W₀": 3.91}, {"member": "n = 1 in 16 formula units, Ti₁₅GdO₃₁F", "note": "Its own record lists a doubt.", "r²SCAN+rVV10": 2.54, "PBEsol": 2.15, "LDA": 2.14, "HSE06": 3.7, "dielectric-dependent hybrid": 3.6}, {"member": "n = 1 in 8 formula units, Ti₇GdO₁₅F", "note": "Its own record lists a doubt.", "r²SCAN+rVV10": 2.53, "PBEsol": 2.14, "LDA": 2.13, "HSE06": 3.69, "dielectric-dependent hybrid": 3.69}], "agreement": {"margin": 0.02, "all methods": {"on_each_member's_sign": {"agree": 3, "disagree": 0}, "on_each_pair's_order": {"agree": 0, "disagree": 0, "too_close_to_tell": 3}}, "PBEsol against r²SCAN+rVV10": {"on_each_member's_sign": {"agree": 3, "disagree": 0}, "on_each_pair's_order": {"agree": 0, "disagree": 0, "too_close_to_tell": 3}, "mean_difference": -0.397, "mean_absolute_difference_as_percent_of_the_mean_size": 15.6, "mean_absolute_difference_in_changes_between_members_as_percent_of_their_mean_size": null}, "LDA against r²SCAN+rVV10": {"on_each_member's_sign": {"agree": 3, "disagree": 0}, "on_each_pair's_order": {"agree": 0, "disagree": 0, "too_close_to_tell": 3}, "mean_difference": -0.413, "mean_absolute_difference_as_percent_of_the_mean_size": 16.3, "mean_absolute_difference_in_changes_between_members_as_percent_of_their_mean_size": null}, "HSE06 against r²SCAN+rVV10": {"on_each_member's_sign": {"agree": 3, "disagree": 0}, "on_each_pair's_order": {"agree": 0, "disagree": 0, "too_close_to_tell": 3}, "mean_difference": 1.15, "mean_absolute_difference_as_percent_of_the_mean_size": 45.4, "mean_absolute_difference_in_changes_between_members_as_percent_of_their_mean_size": null}, "dielectric-dependent hybrid against r²SCAN+rVV10": {"on_each_member's_sign": {"agree": 3, "disagree": 0}, "on_each_pair's_order": {"agree": 0, "disagree": 0, "too_close_to_tell": 3}, "mean_difference": 1.06, "mean_absolute_difference_as_percent_of_the_mean_size": 41.6, "mean_absolute_difference_in_changes_between_members_as_percent_of_their_mean_size": null}}}]}